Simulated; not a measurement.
{"material": "amorphous AlGaO₃ on GaN", "family": "amorphous insulators on GaN and silicon carbide", "design": {"channel": "GaN", "host": "Ga", "guest": "Al", "share": 0.5, "nitrogen": 0}, "what": "one periodic stack of amorphous AlGaO₃ and GaN(0001), with two interfaces", "formula": "Al26Ga146H18N120O87", "method": "Quenched from the melt with the learned potential PET-MAD, and partly relaxed in r²SCAN with the channel's inner planes held. The barriers use this stack's line-up, HSE06 edges for the channel, and dielectric-dependent PBE0 edges for the vibrating glass. The channel is two mirrored halves, whose backs are capped with hydrogen and face each other across a gap.", "check_against_measurements": {"summary": "Barriers for holes were compared with 18 photoemission values from three groups, mostly of simple oxides on GaN. A change of insulator within one group's values was 0.63 eV off, against 1.03 eV for predicting no change, but among the metal oxides alone it was hardly better than predicting no change. Barriers for electrons failed the same check (1.6 eV off, no better than no change), and oxynitrides, the interface's own dipole and the other properties are unchecked.", "properties": {"barrier for holes": {"bar": "missed, with an error in a change of 0.63 eV, where 0.5 was allowed and predicting no change gives 1.03", "least_change_taken_as_resolved": "0.65 eV"}}, "failed": {"barrier for electrons": "an error in a change of 1.63 eV, against a bar of 0.50 and 1.60 for predicting no change"}}, "caveats": ["The hybrid's gaps of these glasses can miss those of real films by about 2 eV either way. Silica's is 9.9 eV against a measured 8.9 (Afanas'ev and Stesmans, 2000), and MgO's barriers on GaN are 2.3 eV for holes and 0.1 for electrons, against a measured 1.2 and 2.8 (Supardan and colleagues, 2019)."], "caution": "Some of these results are doubtful; see the notes after them.", "against_photoemission": "This very pair wasn't compared. In the check's Al₂O₃ on GaN, the insulator's conduction edge over the channel's valence edge is 0.13 eV above the median of 3 series of measurements (whose values span 0.8 eV), and the barrier for holes is within 0.1 eV of the median of 2 series of measurements (whose values span 0.8 eV). In the check's Al₀.₆₄Ti₀.₃₆O₁.₆₈ on GaN, the insulator's conduction edge over the channel's valence edge is 1.55 eV above one group's measured value, and the barrier for holes is 0.66 eV above one group's measured value. In the check's Ga₂O₃ on GaN, the insulator's conduction edge over the channel's valence edge is 0.38 eV below one group's measured value, and the barrier for holes is within 0.1 eV of one group's measured value. This design may miss by another amount.", "quench_ps": 13.8, "barriers_ev": {"electrons": 1.505, "holes": 1.167}, "r2scan_gap_at_one_k_point_ev": 1.822, "largest_force_left_ev_angstrom": 0.062, "structure_from_learned_potential": {"lattice_angstrom": [[9.567, 5.524, 0.0], [-9.567, 5.524, 0.0], [0.0, 0.0, 47.518]], "sites_fractional": [["Ga", 0.9994, 0.509, 0.5911], ["Ga", 0.1644, 0.837, 0.5914], ["Ga", 0.0042, 0.9999, 0.59], ["Ga", 0.1663, 0.3344, 0.5886], ["Ga", 0.3288, 0.6676, 0.5889], ["Ga", 0.3339, 0.1664, 0.5936], ["Ga", 0.4928, 0.4969, 0.5877], ["Ga", 0.6608, 0.8265, 0.5917], ["Ga", 0.5026, 0.0029, 0.5911], ["Ga", 0.6688, 0.3351, 0.588], ["Ga", 0.8264, 0.6666, 0.5903], ["Ga", 0.8341, 0.1695, 0.5903], ["N", 0.165, 0.6709, 0.5765], ["N", 0.3337, 0.0021, 0.5782], ["N", 0.1716, 0.1702, 0.5768], ["N", 0.3292, 0.5024, 0.5754], ["N", 0.4987, 0.8347, 0.5776], ["N", 0.4976, 0.3302, 0.577], ["N", 0.6615, 0.6646, 0.5759], ["N", 0.8319, 0.9977, 0.5789], ["N", 0.6671, 0.1661, 0.5764], ["N", 0.8334, 0.5036, 0.5763], ["N", 0.996, 0.8282, 0.5766], ["N", 0.999, 0.3388, 0.5776], ["Ga", 0.1661, 0.6673, 0.5358], ["Ga", 0.3333, 0.0006, 0.5367], ["Ga", 0.1684, 0.1671, 0.5359], ["Ga", 0.3327, 0.5005, 0.535], ["Ga", 0.5002, 0.8337, 0.5361], ["Ga", 0.4988, 0.3318, 0.5358], ["Ga", 0.6666, 0.6669, 0.5354], ["Ga", 0.8331, 0.9992, 0.5366], ["Ga", 0.6665, 0.166, 0.5355], ["Ga", 0.834, 0.5011, 0.5356], ["Ga", 0.9997, 0.832, 0.5359], ["Ga", 0.9998, 0.3346, 0.5361], ["N", 0.0, 0.5, 0.5223], ["N", 0.1667, 0.8333, 0.5223], ["N", 0.0, 0.0, 0.5223], ["N", 0.1667, 0.3333, 0.5223], ["N", 0.3333, 0.6667, 0.5223], ["N", 0.3333, 0.1667, 0.5223], ["N", 0.5, 0.5, 0.5223], ["N", 0.6667, 0.8333, 0.5223], ["N", 0.5, 0.0, 0.5223], ["N", 0.6667, 0.3333, 0.5223], ["N", 0.8333, 0.6667, 0.5223], ["N", 0.8333, 0.1667, 0.5223], ["Ga", 0.0, 0.5, 0.4811], ["Ga", 0.1667, 0.8333, 0.4811], ["Ga", 0.0, 0.0, 0.4811], ["Ga", 0.1667, 0.3333, 0.4811], ["Ga", 0.3333, 0.6667, 0.4811], ["Ga", 0.3333, 0.1667, 0.4811], ["Ga", 0.5, 0.5, 0.4811], ["Ga", 0.6667, 0.8333, 0.4811], ["Ga", 0.5, 0.0, 0.4811], ["Ga", 0.6667, 0.3333, 0.4811], ["Ga", 0.8333, 0.6667, 0.4811], ["Ga", 0.8333, 0.1667, 0.4811], ["N", 0.1667, 0.6667, 0.4677], ["N", 0.3333, 1.0, 0.4677], ["N", 0.1667, 0.1667, 0.4677], ["N", 0.3333, 0.5, 0.4677], ["N", 0.5, 0.8333, 0.4677], ["N", 0.5, 0.3333, 0.4677], ["N", 0.6667, 0.6667, 0.4677], ["N", 0.8333, 1.0, 0.4677], ["N", 0.6667, 0.1667, 0.4677], ["N", 0.8333, 0.5, 0.4677], ["N", 0.0, 0.8333, 0.4677], ["N", 1.0, 0.3333, 0.4677], ["Ga", 0.1667, 0.6667, 0.4265], ["Ga", 0.3333, 1.0, 0.4265], ["Ga", 0.1667, 0.1667, 0.4265], ["Ga", 0.3333, 0.5, 0.4265], ["Ga", 0.5, 0.8333, 0.4265], ["Ga", 0.5, 0.3333, 0.4265], ["Ga", 0.6667, 0.6667, 0.4265], ["Ga", 0.8333, 1.0, 0.4265], ["Ga", 0.6667, 0.1667, 0.4265], ["Ga", 0.8333, 0.5, 0.4265], ["Ga", 0.0, 0.8333, 0.4265], ["Ga", 1.0, 0.3333, 0.4265], ["N", 0.0, 0.5, 0.413], ["N", 0.1667, 0.8333, 0.413], ["N", 0.0, 0.0, 0.413], ["N", 0.1667, 0.3333, 0.413], ["N", 0.3333, 0.6667, 0.413], ["N", 0.3333, 0.1667, 0.413], ["N", 0.5, 0.5, 0.413], ["N", 0.6667, 0.8333, 0.413], ["N", 0.5, 0.0, 0.413], ["N", 0.6667, 0.3333, 0.413], ["N", 0.8333, 0.6667, 0.413], ["N", 0.8333, 0.1667, 0.413], ["Ga", 0.0, 0.5, 0.3718], ["Ga", 0.1667, 0.8333, 0.3718], ["Ga", 0.0, 0.0, 0.3718], ["Ga", 0.1667, 0.3333, 0.3718], ["Ga", 0.3333, 0.6667, 0.3718], ["Ga", 0.3333, 0.1667, 0.3718], ["Ga", 0.5, 0.5, 0.3718], ["Ga", 0.6667, 0.8333, 0.3718], ["Ga", 0.5, 0.0, 0.3718], ["Ga", 0.6667, 0.3333, 0.3718], ["Ga", 0.8333, 0.6667, 0.3718], ["Ga", 0.8333, 0.1667, 0.3718], ["N", 0.1667, 0.6667, 0.3584], ["N", 0.3333, 1.0, 0.3584], ["N", 0.1667, 0.1667, 0.3584], ["N", 0.3333, 0.5, 0.3584], ["N", 0.5, 0.8333, 0.3584], ["N", 0.5, 0.3333, 0.3584], ["N", 0.6667, 0.6667, 0.3584], ["N", 0.8333, 1.0, 0.3584], ["N", 0.6667, 0.1667, 0.3584], ["N", 0.8333, 0.5, 0.3584], ["N", 0.0, 0.8333, 0.3584], ["N", 1.0, 0.3333, 0.3584], ["H", 0.3333, 1.0, 0.3369], ["H", 0.1667, 0.1667, 0.3369], ["H", 0.3333, 0.5, 0.3369], ["H", 0.5, 0.8333, 0.3369], ["H", 0.6667, 0.6667, 0.3369], ["H", 0.6667, 0.1667, 0.3369], ["H", 0.8333, 0.5, 0.3369], ["H", 0.0, 0.8333, 0.3369], ["H", 1.0, 0.3333, 0.3369], ["Ga", 0.0013, 0.5023, 0.0005], ["Ga", 0.1665, 0.8319, 0.997], ["Ga", 0.9988, 0.0016, 0.0027], ["Ga", 0.1668, 0.3316, 0.0009], ["Ga", 0.3289, 0.6648, 0.0015], ["Ga", 0.3217, 0.1539, 0.9963], ["Ga", 0.499, 0.4989, 0.002], ["Ga", 0.6675, 0.8328, 0.0006], ["Ga", 0.4952, 0.9992, 0.9996], ["Ga", 0.667, 0.3308, 0.0011], ["Ga", 0.8333, 0.6619, 0.0017], ["Ga", 0.8267, 0.1623, 0.0008], ["N", 0.166, 0.6695, 0.0141], ["N", 0.3273, 0.996, 0.013], ["N", 0.1679, 0.1675, 0.0143], ["N", 0.3318, 0.4989, 0.0144], ["N", 0.4994, 0.832, 0.0123], ["N", 0.4934, 0.3259, 0.0109], ["N", 0.667, 0.6662, 0.0142], ["N", 0.8289, 0.998, 0.0148], ["N", 0.663, 0.1638, 0.0147], ["N", 0.8322, 0.4967, 0.0148], ["N", 0.0004, 0.8321, 0.0122], ["N", 0.9978, 0.3308, 0.0121], ["Ga", 0.1666, 0.668, 0.0547], ["Ga", 0.3321, 0.9996, 0.0539], ["Ga", 0.1682, 0.1674, 0.0549], ["Ga", 0.3329, 0.4999, 0.0552], ["Ga", 0.5003, 0.8338, 0.0543], ["Ga", 0.4983, 0.3309, 0.0538], ["Ga", 0.6671, 0.6671, 0.0551], ["Ga", 0.8325, 0.9999, 0.0553], ["Ga", 0.6661, 0.166, 0.055], ["Ga", 0.8333, 0.4992, 0.0553], ["Ga", 0.0013, 0.8331, 0.0542], ["Ga", 0.9997, 0.333, 0.0543], ["N", 0.0, 0.5, 0.0681], ["N", 0.1667, 0.8333, 0.0681], ["N", 0.0, 0.0, 0.0681], ["N", 0.1667, 0.3333, 0.0681], ["N", 0.3333, 0.6667, 0.0681], ["N", 0.3333, 0.1667, 0.0681], ["N", 0.5, 0.5, 0.0681], ["N", 0.6667, 0.8333, 0.0681], ["N", 0.5, 0.0, 0.0681], ["N", 0.6667, 0.3333, 0.0681], ["N", 0.8333, 0.6667, 0.0681], ["N", 0.8333, 0.1667, 0.0681], ["Ga", 0.0, 0.5, 0.1093], ["Ga", 0.1667, 0.8333, 0.1093], ["Ga", 0.0, 0.0, 0.1093], ["Ga", 0.1667, 0.3333, 0.1093], ["Ga", 0.3333, 0.6667, 0.1093], ["Ga", 0.3333, 0.1667, 0.1093], ["Ga", 0.5, 0.5, 0.1093], ["Ga", 0.6667, 0.8333, 0.1093], ["Ga", 0.5, 0.0, 0.1093], ["Ga", 0.6667, 0.3333, 0.1093], ["Ga", 0.8333, 0.6667, 0.1093], ["Ga", 0.8333, 0.1667, 0.1093], ["N", 0.1667, 0.6667, 0.1228], ["N", 0.3333, 1.0, 0.1228], ["N", 0.1667, 0.1667, 0.1228], ["N", 0.3333, 0.5, 0.1228], ["N", 0.5, 0.8333, 0.1228], ["N", 0.5, 0.3333, 0.1228], ["N", 0.6667, 0.6667, 0.1228], ["N", 0.8333, 1.0, 0.1228], ["N", 0.6667, 0.1667, 0.1228], ["N", 0.8333, 0.5, 0.1228], ["N", 0.0, 0.8333, 0.1228], ["N", 1.0, 0.3333, 0.1228], ["Ga", 0.1667, 0.6667, 0.164], ["Ga", 0.3333, 1.0, 0.164], ["Ga", 0.1667, 0.1667, 0.164], ["Ga", 0.3333, 0.5, 0.164], ["Ga", 0.5, 0.8333, 0.164], ["Ga", 0.5, 0.3333, 0.164], ["Ga", 0.6667, 0.6667, 0.164], ["Ga", 0.8333, 1.0, 0.164], ["Ga", 0.6667, 0.1667, 0.164], ["Ga", 0.8333, 0.5, 0.164], ["Ga", 0.0, 0.8333, 0.164], ["Ga", 1.0, 0.3333, 0.164], ["N", 0.0, 0.5, 0.1774], ["N", 0.1667, 0.8333, 0.1774], ["N", 0.0, 0.0, 0.1774], ["N", 0.1667, 0.3333, 0.1774], ["N", 0.3333, 0.6667, 0.1774], ["N", 0.3333, 0.1667, 0.1774], ["N", 0.5, 0.5, 0.1774], ["N", 0.6667, 0.8333, 0.1774], ["N", 0.5, 0.0, 0.1774], ["N", 0.6667, 0.3333, 0.1774], ["N", 0.8333, 0.6667, 0.1774], ["N", 0.8333, 0.1667, 0.1774], ["Ga", 0.0, 0.5, 0.2186], ["Ga", 0.1667, 0.8333, 0.2186], ["Ga", 0.0, 0.0, 0.2186], ["Ga", 0.1667, 0.3333, 0.2186], ["Ga", 0.3333, 0.6667, 0.2186], ["Ga", 0.3333, 0.1667, 0.2186], ["Ga", 0.5, 0.5, 0.2186], ["Ga", 0.6667, 0.8333, 0.2186], ["Ga", 0.5, 0.0, 0.2186], ["Ga", 0.6667, 0.3333, 0.2186], ["Ga", 0.8333, 0.6667, 0.2186], ["Ga", 0.8333, 0.1667, 0.2186], ["N", 0.1667, 0.6667, 0.2321], ["N", 0.3333, 1.0, 0.2321], ["N", 0.1667, 0.1667, 0.2321], ["N", 0.3333, 0.5, 0.2321], ["N", 0.5, 0.8333, 0.2321], ["N", 0.5, 0.3333, 0.2321], ["N", 0.6667, 0.6667, 0.2321], ["N", 0.8333, 1.0, 0.2321], ["N", 0.6667, 0.1667, 0.2321], ["N", 0.8333, 0.5, 0.2321], ["N", 0.0, 0.8333, 0.2321], ["N", 1.0, 0.3333, 0.2321], ["H", 0.3333, 1.0, 0.2536], ["H", 0.1667, 0.1667, 0.2536], ["H", 0.3333, 0.5, 0.2536], ["H", 0.5, 0.8333, 0.2536], ["H", 0.6667, 0.6667, 0.2536], ["H", 0.6667, 0.1667, 0.2536], ["H", 0.8333, 0.5, 0.2536], ["H", 0.0, 0.8333, 0.2536], ["H", 1.0, 0.3333, 0.2536], ["O", 0.1802, 0.8257, 0.957], ["Ga", 0.3941, 0.6955, 0.8886], ["Al", 0.0491, 1.0, 0.6583], ["Al", 0.8427, 0.8227, 0.7084], ["O", 0.2626, 0.0953, 0.8045], ["Al", 0.5832, 0.7955, 0.7929], ["Ga", 0.8173, 0.5132, 0.646], ["O", 0.7462, 0.9555, 0.7852], ["O", 0.4099, 0.9727, 0.8339], ["Ga", 0.5127, 0.8024, 0.6565], ["Ga", 0.3115, 0.4963, 0.6453], ["Ga", 0.7431, 0.232, 0.8324], ["O", 0.5899, 0.9318, 0.7373], ["Al", 0.1735, 0.6784, 0.6474], ["O", 0.1517, 0.693, 0.807], ["Ga", 0.0091, 0.2777, 0.6516], ["Al", 0.4793, 0.4776, 0.7766], ["O", 0.1281, 0.6764, 0.6855], ["O", 0.7801, 0.1257, 0.962], ["O", 0.1513, 0.0133, 0.75], ["O", 0.2955, 0.6305, 0.9632], ["O", 0.6964, 0.3451, 0.6264], ["O", 0.68, 0.6385, 0.9137], ["O", 0.1677, 0.3371, 0.6276], ["O", 0.202, 0.0122, 0.675], ["O", 0.7039, 0.83, 0.9603], ["Ga", 0.8327, 0.0062, 0.9453], ["Ga", 0.426, 0.0901, 0.8061], ["O", 0.9515, 0.6769, 0.8723], ["O", 0.9093, 0.3026, 0.8124], ["Al", 0.5743, 0.6052, 0.839], ["Ga", 0.8367, 0.7327, 0.8884], ["O", 0.8978, 0.1935, 0.764], ["O", 0.8996, 0.7227, 0.7709], ["O", 0.3879, 0.1609, 0.633], ["O", 0.6181, 0.7678, 0.6289], ["O", 0.1015, 0.6008, 0.9117], ["Al", 0.6526, 0.3109, 0.8955], ["Ga", 0.5048, 0.0405, 0.7346], ["O", 0.7991, 0.8789, 0.8825], ["O", 0.3796, 0.54, 0.914], ["O", 0.0019, 0.5615, 0.6298], ["O", 0.3471, 0.6881, 0.7277], ["O", 0.5261, 0.0106, 0.6306], ["O", 0.6254, 0.4745, 0.6659], ["O", 0.3642, 0.7989, 0.9187], ["Al", 0.8016, 0.5522, 0.7806], ["O", 0.3145, 0.2191, 0.8541], ["O", 0.6155, 0.2271, 0.8066], ["O", 0.9986, 0.8223, 0.717], ["O", 0.8631, 0.9919, 0.7194], ["O", 0.8403, 0.1844, 0.6294], ["Al", 0.3352, 0.1809, 0.8875], ["O", 0.6297, 0.7801, 0.8282], ["O", 0.4731, 0.6032, 0.8677], ["O", 0.2618, 0.6982, 0.8631], ["O", 0.2531, 0.1095, 0.9591], ["Al", 0.827, 0.5214, 0.852], ["Ga", 0.2067, 0.1677, 0.7747], ["O", 0.5045, 0.5422, 0.9635], ["O", 0.3328, 0.0236, 0.9017], ["O", 0.4584, 0.4759, 0.6259], ["O", 0.7996, 0.6253, 0.9633], ["O", 0.3434, 0.96, 0.7139], ["O", 0.4615, 0.1072, 0.7663], ["O", 0.102, 0.488, 0.7761], ["Ga", 0.6924, 0.9161, 0.8572], ["O", 0.8458, 0.532, 0.8151], ["O", 0.3279, 0.3382, 0.7626], ["O", 0.9495, 0.3905, 0.7203], ["O", 0.3683, 0.8333, 0.6706], ["Ga", 0.8508, 0.4989, 0.9454], ["Ga", 0.9982, 0.0239, 0.8904], ["Ga", 0.1876, 0.9603, 0.9305], ["Ga", 0.0094, 0.5025, 0.8129], ["O", 0.5397, 0.6618, 0.7666], ["O", 0.5425, 0.8924, 0.8802], ["Al", 0.0244, 0.4968, 0.6916], ["Ga", 0.5182, 0.5099, 0.8943], ["Ga", 0.186, 0.9854, 0.7126], ["O", 0.0331, 0.0303, 0.8539], ["O", 0.2051, 0.3466, 0.9613], ["O", 0.7717, 0.078, 0.8362], ["O", 0.8552, 0.4556, 0.6797], ["Al", 0.1706, 0.1298, 0.8321], ["O", 0.6228, 0.4504, 0.7691], ["O", 0.2072, 0.8359, 0.6297], ["O", 0.6072, 0.198, 0.674], ["O", 0.695, 0.578, 0.86], ["O", 0.6583, 0.219, 0.7298], ["O", 0.1926, 0.156, 0.9082], ["O", 0.2977, 0.6446, 0.6283], ["Al", 0.4613, 0.9669, 0.9026], ["O", 0.8361, 0.1981, 0.6813], ["O", 0.6106, 0.1448, 0.9117], ["Al", 0.8952, 0.1345, 0.802], ["Ga", 0.3131, 0.788, 0.8278], ["O", 0.0689, 0.1527, 0.8026], ["Al", 0.0825, 0.6228, 0.8768], ["O", 0.7116, 0.3287, 0.8606], ["Al", 0.6737, 0.662, 0.9493], ["O", 0.6663, 0.7161, 0.7132], ["O", 0.074, 0.9953, 0.6235], ["Al", 0.9534, 0.3708, 0.7566], ["O", 0.8809, 0.8848, 0.6734], ["Al", 0.648, 0.1597, 0.9487], ["Al", 0.7651, 0.2923, 0.6993], ["O", 0.0232, 0.1386, 0.6697], ["Al", 0.2765, 0.775, 0.7082], ["O", 0.7818, 0.6445, 0.6289], ["Al", 0.606, 0.606, 0.6463], ["O", 0.0069, 0.8831, 0.9137], ["Ga", 0.1308, 0.1766, 0.9425], ["O", 0.829, 0.417, 0.7668], ["O", 0.7903, 0.453, 0.9108], ["O", 0.9863, 0.4919, 0.8523], ["Ga", 0.3487, 0.9838, 0.6501], ["O", 0.013, 0.5421, 0.9631], ["O", 0.4869, 0.4985, 0.8123], ["Ga", 0.546, 0.2984, 0.6515], ["O", 0.9497, 0.1161, 0.9178], ["Ga", 0.2372, 0.6757, 0.7714], ["Ga", 0.5288, 0.7279, 0.7303], ["Ga", 0.777, 0.0229, 0.7487], ["Al", 0.3411, 0.5115, 0.949], ["Al", 0.6852, 0.1145, 0.6531], ["O", 0.9895, 0.0447, 0.9662], ["O", 0.4943, 0.0301, 0.9625], ["O", 0.122, 0.4519, 0.6686], ["Al", 0.202, 0.6897, 0.9402], ["O", 0.6683, 0.9599, 0.6705], ["O", 0.704, 0.3286, 0.9629], ["O", 0.4633, 0.6184, 0.6686], ["O", 0.1685, 0.754, 0.7456], ["Ga", 0.6341, 0.2853, 0.7673], ["Al", 0.048, 0.8139, 0.7524], ["O", 0.4072, 0.7707, 0.7943], ["O", 0.4991, 0.3312, 0.8985], ["Al", 0.8462, 0.0343, 0.6836]]}, "structure_after_r2scan": {"lattice_angstrom": [[9.567, 5.524, 0.0], [-9.567, 5.524, 0.0], [0.0, 0.0, 47.518]], "sites_fractional": [["Ga", 0.0015, 0.5099, 0.5918], ["Ga", 0.1658, 0.8369, 0.5913], ["Ga", 0.0049, 0.9993, 0.59], ["Ga", 0.1669, 0.3334, 0.5887], ["Ga", 0.3296, 0.6663, 0.5892], ["Ga", 0.3358, 0.1664, 0.5935], ["Ga", 0.4937, 0.4965, 0.5882], ["Ga", 0.6616, 0.8256, 0.5916], ["Ga", 0.5037, 0.0023, 0.5911], ["Ga", 0.6705, 0.3353, 0.5883], ["Ga", 0.8274, 0.6663, 0.5905], ["Ga", 0.8347, 0.1691, 0.5905], ["N", 0.1664, 0.6708, 0.5766], ["N", 0.3353, 0.0021, 0.5781], ["N", 0.1726, 0.1694, 0.5767], ["N", 0.3302, 0.5016, 0.5755], ["N", 0.4991, 0.8337, 0.5776], ["N", 0.4993, 0.3306, 0.5771], ["N", 0.6624, 0.6638, 0.5759], ["N", 0.8327, 0.9976, 0.5788], ["N", 0.6681, 0.1661, 0.5765], ["N", 0.8355, 0.5038, 0.5764], ["N", 0.9972, 0.828, 0.5766], ["N", 0.9998, 0.339, 0.5778], ["Ga", 0.1661, 0.6672, 0.5359], ["Ga", 0.3336, 0.0007, 0.5367], ["Ga", 0.1685, 0.1671, 0.536], ["Ga", 0.3329, 0.5005, 0.5351], ["Ga", 0.5001, 0.8336, 0.5362], ["Ga", 0.499, 0.332, 0.536], ["Ga", 0.6667, 0.6667, 0.5355], ["Ga", 0.8331, 0.9992, 0.5367], ["Ga", 0.6667, 0.1661, 0.5357], ["Ga", 0.8345, 0.5014, 0.5358], ["Ga", 0.9997, 0.8319, 0.5359], ["Ga", 0.9998, 0.3348, 0.5363], ["N", 0.0, 0.5, 0.5223], ["N", 0.1667, 0.8333, 0.5223], ["N", 0.0, 0.0, 0.5223], ["N", 0.1667, 0.3333, 0.5223], ["N", 0.3333, 0.6667, 0.5223], ["N", 0.3333, 0.1667, 0.5223], ["N", 0.5, 0.5, 0.5223], ["N", 0.6667, 0.8333, 0.5223], ["N", 0.5, 0.0, 0.5223], ["N", 0.6667, 0.3333, 0.5223], ["N", 0.8333, 0.6667, 0.5223], ["N", 0.8333, 0.1667, 0.5223], ["Ga", 0.0, 0.5, 0.4811], ["Ga", 0.1667, 0.8333, 0.4811], ["Ga", 0.0, 0.0, 0.4811], ["Ga", 0.1667, 0.3333, 0.4811], ["Ga", 0.3333, 0.6667, 0.4811], ["Ga", 0.3333, 0.1667, 0.4811], ["Ga", 0.5, 0.5, 0.4811], ["Ga", 0.6667, 0.8333, 0.4811], ["Ga", 0.5, 0.0, 0.4811], ["Ga", 0.6667, 0.3333, 0.4811], ["Ga", 0.8333, 0.6667, 0.4811], ["Ga", 0.8333, 0.1667, 0.4811], ["N", 0.1667, 0.6667, 0.4677], ["N", 0.3333, 1.0, 0.4677], ["N", 0.1667, 0.1667, 0.4677], ["N", 0.3333, 0.5, 0.4677], ["N", 0.5, 0.8333, 0.4677], ["N", 0.5, 0.3333, 0.4677], ["N", 0.6667, 0.6667, 0.4677], ["N", 0.8333, 1.0, 0.4677], ["N", 0.6667, 0.1667, 0.4677], ["N", 0.8333, 0.5, 0.4677], ["N", 0.0, 0.8333, 0.4677], ["N", 1.0, 0.3333, 0.4677], ["Ga", 0.1667, 0.6667, 0.4265], ["Ga", 0.3333, 1.0, 0.4265], ["Ga", 0.1667, 0.1667, 0.4265], ["Ga", 0.3333, 0.5, 0.4265], ["Ga", 0.5, 0.8333, 0.4265], ["Ga", 0.5, 0.3333, 0.4265], ["Ga", 0.6667, 0.6667, 0.4265], ["Ga", 0.8333, 1.0, 0.4265], ["Ga", 0.6667, 0.1667, 0.4265], ["Ga", 0.8333, 0.5, 0.4265], ["Ga", 0.0, 0.8333, 0.4265], ["Ga", 1.0, 0.3333, 0.4265], ["N", 0.0, 0.5, 0.413], ["N", 0.1667, 0.8333, 0.413], ["N", 0.0, 0.0, 0.413], ["N", 0.1667, 0.3333, 0.413], ["N", 0.3333, 0.6667, 0.413], ["N", 0.3333, 0.1667, 0.413], ["N", 0.5, 0.5, 0.413], ["N", 0.6667, 0.8333, 0.413], ["N", 0.5, 0.0, 0.413], ["N", 0.6667, 0.3333, 0.413], ["N", 0.8333, 0.6667, 0.413], ["N", 0.8333, 0.1667, 0.413], ["Ga", 0.0, 0.5, 0.3718], ["Ga", 0.1667, 0.8333, 0.3718], ["Ga", 0.0, 0.0, 0.3718], ["Ga", 0.1667, 0.3333, 0.3718], ["Ga", 0.3333, 0.6667, 0.3718], ["Ga", 0.3333, 0.1667, 0.3718], ["Ga", 0.5, 0.5, 0.3718], ["Ga", 0.6667, 0.8333, 0.3718], ["Ga", 0.5, 0.0, 0.3718], ["Ga", 0.6667, 0.3333, 0.3718], ["Ga", 0.8333, 0.6667, 0.3718], ["Ga", 0.8333, 0.1667, 0.3718], ["N", 0.1667, 0.6667, 0.3584], ["N", 0.3333, 1.0, 0.3584], ["N", 0.1667, 0.1667, 0.3584], ["N", 0.3333, 0.5, 0.3584], ["N", 0.5, 0.8333, 0.3584], ["N", 0.5, 0.3333, 0.3584], ["N", 0.6667, 0.6667, 0.3584], ["N", 0.8333, 1.0, 0.3584], ["N", 0.6667, 0.1667, 0.3584], ["N", 0.8333, 0.5, 0.3584], ["N", 0.0, 0.8333, 0.3584], ["N", 1.0, 0.3333, 0.3584], ["H", 0.3333, 1.0, 0.3369], ["H", 0.1667, 0.1667, 0.3369], ["H", 0.3333, 0.5, 0.3369], ["H", 0.5, 0.8333, 0.3369], ["H", 0.6667, 0.6667, 0.3369], ["H", 0.6667, 0.1667, 0.3369], ["H", 0.8333, 0.5, 0.3369], ["H", 0.0, 0.8333, 0.3369], ["H", 1.0, 0.3333, 0.3369], ["Ga", 0.003, 0.5034, 0.0003], ["Ga", 0.1693, 0.8325, 0.9971], ["Ga", 0.0014, 0.0037, 0.0025], ["Ga", 0.1689, 0.3323, 0.0006], ["Ga", 0.3311, 0.6662, 0.0016], ["Ga", 0.3241, 0.1555, 0.9963], ["Ga", 0.5016, 0.5007, 0.0019], ["Ga", 0.6702, 0.8346, 0.0002], ["Ga", 0.4977, 0.0016, 0.9992], ["Ga", 0.6693, 0.3326, 0.0009], ["Ga", 0.8354, 0.6635, 0.0016], ["Ga", 0.8291, 0.1636, 0.0005], ["N", 0.1681, 0.6702, 0.0142], ["N", 0.3298, 0.9975, 0.013], ["N", 0.1705, 0.169, 0.0144], ["N", 0.334, 0.5, 0.0143], ["N", 0.5018, 0.8339, 0.0121], ["N", 0.4959, 0.3278, 0.011], ["N", 0.6693, 0.668, 0.0141], ["N", 0.8311, 0.9995, 0.0147], ["N", 0.6658, 0.1657, 0.0146], ["N", 0.8342, 0.4984, 0.0148], ["N", 0.003, 0.8339, 0.0121], ["N", 0.0001, 0.332, 0.0121], ["Ga", 0.1667, 0.668, 0.0547], ["Ga", 0.3324, 0.9998, 0.0538], ["Ga", 0.1685, 0.1677, 0.0548], ["Ga", 0.333, 0.4999, 0.0551], ["Ga", 0.5006, 0.8342, 0.0541], ["Ga", 0.4985, 0.331, 0.0537], ["Ga", 0.6673, 0.6674, 0.055], ["Ga", 0.8326, 0.0001, 0.0552], ["Ga", 0.6663, 0.1662, 0.0549], ["Ga", 0.8334, 0.4994, 0.0552], ["Ga", 0.0015, 0.8333, 0.0541], ["Ga", 0.9999, 0.3331, 0.0541], ["N", 0.0, 0.5, 0.0681], ["N", 0.1667, 0.8333, 0.0681], ["N", 0.0, 0.0, 0.0681], ["N", 0.1667, 0.3333, 0.0681], ["N", 0.3333, 0.6667, 0.0681], ["N", 0.3333, 0.1667, 0.0681], ["N", 0.5, 0.5, 0.0681], ["N", 0.6667, 0.8333, 0.0681], ["N", 0.5, 0.0, 0.0681], ["N", 0.6667, 0.3333, 0.0681], ["N", 0.8333, 0.6667, 0.0681], ["N", 0.8333, 0.1667, 0.0681], ["Ga", 0.0, 0.5, 0.1093], ["Ga", 0.1667, 0.8333, 0.1093], ["Ga", 0.0, 0.0, 0.1093], ["Ga", 0.1667, 0.3333, 0.1093], ["Ga", 0.3333, 0.6667, 0.1093], ["Ga", 0.3333, 0.1667, 0.1093], ["Ga", 0.5, 0.5, 0.1093], ["Ga", 0.6667, 0.8333, 0.1093], ["Ga", 0.5, 0.0, 0.1093], ["Ga", 0.6667, 0.3333, 0.1093], ["Ga", 0.8333, 0.6667, 0.1093], ["Ga", 0.8333, 0.1667, 0.1093], ["N", 0.1667, 0.6667, 0.1228], ["N", 0.3333, 1.0, 0.1228], ["N", 0.1667, 0.1667, 0.1228], ["N", 0.3333, 0.5, 0.1228], ["N", 0.5, 0.8333, 0.1228], ["N", 0.5, 0.3333, 0.1228], ["N", 0.6667, 0.6667, 0.1228], ["N", 0.8333, 1.0, 0.1228], ["N", 0.6667, 0.1667, 0.1228], ["N", 0.8333, 0.5, 0.1228], ["N", 0.0, 0.8333, 0.1228], ["N", 1.0, 0.3333, 0.1228], ["Ga", 0.1667, 0.6667, 0.164], ["Ga", 0.3333, 1.0, 0.164], ["Ga", 0.1667, 0.1667, 0.164], ["Ga", 0.3333, 0.5, 0.164], ["Ga", 0.5, 0.8333, 0.164], ["Ga", 0.5, 0.3333, 0.164], ["Ga", 0.6667, 0.6667, 0.164], ["Ga", 0.8333, 1.0, 0.164], ["Ga", 0.6667, 0.1667, 0.164], ["Ga", 0.8333, 0.5, 0.164], ["Ga", 0.0, 0.8333, 0.164], ["Ga", 1.0, 0.3333, 0.164], ["N", 0.0, 0.5, 0.1774], ["N", 0.1667, 0.8333, 0.1774], ["N", 0.0, 0.0, 0.1774], ["N", 0.1667, 0.3333, 0.1774], ["N", 0.3333, 0.6667, 0.1774], ["N", 0.3333, 0.1667, 0.1774], ["N", 0.5, 0.5, 0.1774], ["N", 0.6667, 0.8333, 0.1774], ["N", 0.5, 0.0, 0.1774], ["N", 0.6667, 0.3333, 0.1774], ["N", 0.8333, 0.6667, 0.1774], ["N", 0.8333, 0.1667, 0.1774], ["Ga", 0.0, 0.5, 0.2186], ["Ga", 0.1667, 0.8333, 0.2186], ["Ga", 0.0, 0.0, 0.2186], ["Ga", 0.1667, 0.3333, 0.2186], ["Ga", 0.3333, 0.6667, 0.2186], ["Ga", 0.3333, 0.1667, 0.2186], ["Ga", 0.5, 0.5, 0.2186], ["Ga", 0.6667, 0.8333, 0.2186], ["Ga", 0.5, 0.0, 0.2186], ["Ga", 0.6667, 0.3333, 0.2186], ["Ga", 0.8333, 0.6667, 0.2186], ["Ga", 0.8333, 0.1667, 0.2186], ["N", 0.1667, 0.6667, 0.2321], ["N", 0.3333, 1.0, 0.2321], ["N", 0.1667, 0.1667, 0.2321], ["N", 0.3333, 0.5, 0.2321], ["N", 0.5, 0.8333, 0.2321], ["N", 0.5, 0.3333, 0.2321], ["N", 0.6667, 0.6667, 0.2321], ["N", 0.8333, 1.0, 0.2321], ["N", 0.6667, 0.1667, 0.2321], ["N", 0.8333, 0.5, 0.2321], ["N", 0.0, 0.8333, 0.2321], ["N", 1.0, 0.3333, 0.2321], ["H", 0.3333, 1.0, 0.2536], ["H", 0.1667, 0.1667, 0.2536], ["H", 0.3333, 0.5, 0.2536], ["H", 0.5, 0.8333, 0.2536], ["H", 0.6667, 0.6667, 0.2536], ["H", 0.6667, 0.1667, 0.2536], ["H", 0.8333, 0.5, 0.2536], ["H", 0.0, 0.8333, 0.2536], ["H", 1.0, 0.3333, 0.2536], ["O", 0.1894, 0.828, 0.9575], ["Ga", 0.4047, 0.702, 0.8884], ["Al", 0.0473, 0.9926, 0.6587], ["Al", 0.8457, 0.8183, 0.7092], ["O", 0.2681, 0.0894, 0.8042], ["Al", 0.5924, 0.7979, 0.7935], ["Ga", 0.821, 0.5138, 0.6466], ["O", 0.7548, 0.9563, 0.7856], ["O", 0.4195, 0.9752, 0.8343], ["Ga", 0.5111, 0.7996, 0.6561], ["Ga", 0.308, 0.492, 0.6463], ["Ga", 0.756, 0.2374, 0.8324], ["O", 0.5966, 0.9319, 0.7374], ["Al", 0.1821, 0.6863, 0.6481], ["O", 0.1629, 0.6955, 0.8064], ["Ga", 0.01, 0.2701, 0.6518], ["Al", 0.4891, 0.4783, 0.7776], ["O", 0.1321, 0.6699, 0.6862], ["O", 0.7839, 0.1287, 0.9617], ["O", 0.1578, 0.014, 0.7497], ["O", 0.3013, 0.6338, 0.9632], ["O", 0.6999, 0.3468, 0.6265], ["O", 0.6836, 0.6397, 0.9135], ["O", 0.1673, 0.3328, 0.6274], ["O", 0.2036, 0.0088, 0.6747], ["O", 0.7089, 0.8335, 0.9602], ["Ga", 0.8384, 0.0102, 0.945], ["Ga", 0.4358, 0.0924, 0.8065], ["O", 0.9646, 0.6836, 0.8728], ["O", 0.9218, 0.3063, 0.8124], ["Al", 0.586, 0.6092, 0.8396], ["Ga", 0.8383, 0.7306, 0.887], ["O", 0.9064, 0.1941, 0.7643], ["O", 0.9058, 0.7231, 0.7709], ["O", 0.3923, 0.1614, 0.6328], ["O", 0.6174, 0.7656, 0.6286], ["O", 0.1138, 0.6049, 0.9118], ["Al", 0.6621, 0.3171, 0.8949], ["Ga", 0.5089, 0.0383, 0.7352], ["O", 0.8082, 0.8816, 0.8829], ["O", 0.382, 0.5426, 0.9142], ["O", 0.0075, 0.5645, 0.6305], ["O", 0.3533, 0.6891, 0.7292], ["O", 0.5285, 0.0092, 0.6305], ["O", 0.6285, 0.4741, 0.666], ["O", 0.3752, 0.8057, 0.9187], ["Al", 0.811, 0.5524, 0.7807], ["O", 0.3235, 0.2145, 0.8533], ["O", 0.6262, 0.2272, 0.8066], ["O", 0.0047, 0.8214, 0.717], ["O", 0.865, 0.9872, 0.7197], ["O", 0.8404, 0.1817, 0.6295], ["Al", 0.3423, 0.1842, 0.8874], ["O", 0.6384, 0.7834, 0.8289], ["O", 0.4839, 0.6066, 0.8682], ["O", 0.2726, 0.7029, 0.863], ["O", 0.259, 0.1134, 0.9589], ["Al", 0.8423, 0.5277, 0.8518], ["Ga", 0.2152, 0.1671, 0.7749], ["O", 0.509, 0.5448, 0.9633], ["O", 0.3413, 0.029, 0.9022], ["O", 0.4583, 0.4752, 0.6262], ["O", 0.804, 0.6296, 0.9631], ["O", 0.3491, 0.9587, 0.7136], ["O", 0.4677, 0.1067, 0.7667], ["O", 0.1132, 0.4899, 0.7754], ["Ga", 0.7037, 0.9211, 0.8575], ["O", 0.8594, 0.5348, 0.8149], ["O", 0.3382, 0.3386, 0.7635], ["O", 0.9544, 0.3856, 0.7202], ["O", 0.3644, 0.8289, 0.6697], ["Ga", 0.8548, 0.5026, 0.9454], ["Ga", 0.0089, 0.027, 0.8907], ["Ga", 0.1991, 0.9639, 0.9313], ["Ga", 0.0226, 0.5056, 0.8127], ["O", 0.5482, 0.6626, 0.7676], ["O", 0.5532, 0.8984, 0.8802], ["Al", 0.0289, 0.4902, 0.6913], ["Ga", 0.5173, 0.5098, 0.8957], ["Ga", 0.191, 0.9839, 0.7125], ["O", 0.0409, 0.0277, 0.8541], ["O", 0.2099, 0.3485, 0.9613], ["O", 0.7835, 0.0823, 0.8363], ["O", 0.8596, 0.4505, 0.6796], ["Al", 0.1774, 0.1244, 0.8319], ["O", 0.6316, 0.4504, 0.7698], ["O", 0.2103, 0.8389, 0.6294], ["O", 0.6091, 0.1955, 0.6741], ["O", 0.7126, 0.5872, 0.859], ["O", 0.6626, 0.2172, 0.73], ["O", 0.2037, 0.1722, 0.9073], ["O", 0.2969, 0.6411, 0.6284], ["Al", 0.471, 0.9728, 0.9024], ["O", 0.8358, 0.1918, 0.6815], ["O", 0.6188, 0.1505, 0.9113], ["Al", 0.9055, 0.1366, 0.8022], ["Ga", 0.3229, 0.7916, 0.8275], ["O", 0.0773, 0.1512, 0.8028], ["Al", 0.0943, 0.6284, 0.8771], ["O", 0.7241, 0.3353, 0.8603], ["Al", 0.6785, 0.6658, 0.9489], ["O", 0.669, 0.7105, 0.7138], ["O", 0.0705, 0.9935, 0.6237], ["Al", 0.9627, 0.3714, 0.7567], ["O", 0.8795, 0.8765, 0.6738], ["Al", 0.653, 0.1643, 0.9484], ["Al", 0.7691, 0.289, 0.6996], ["O", 0.0205, 0.1301, 0.6698], ["Al", 0.2761, 0.7712, 0.7099], ["O", 0.7819, 0.6422, 0.6288], ["Al", 0.6056, 0.6043, 0.6468], ["O", 0.0226, 0.8937, 0.9148], ["Ga", 0.136, 0.1788, 0.9419], ["O", 0.8383, 0.4181, 0.7664], ["O", 0.7989, 0.4581, 0.9105], ["O", 0.9996, 0.4986, 0.8523], ["Ga", 0.3515, 0.9854, 0.6502], ["O", 0.0156, 0.5433, 0.963], ["O", 0.4978, 0.5007, 0.8132], ["Ga", 0.55, 0.2977, 0.6518], ["O", 0.9559, 0.1184, 0.9176], ["Ga", 0.2489, 0.677, 0.7709], ["Ga", 0.5358, 0.7277, 0.7315], ["Ga", 0.7837, 0.0239, 0.7492], ["Al", 0.3447, 0.5134, 0.9492], ["Al", 0.6865, 0.111, 0.6536], ["O", 0.9944, 0.0518, 0.9663], ["O", 0.4991, 0.0354, 0.9622], ["O", 0.127, 0.4415, 0.6695], ["Al", 0.2136, 0.696, 0.9398], ["O", 0.6675, 0.9546, 0.6704], ["O", 0.7069, 0.3322, 0.9626], ["O", 0.4638, 0.6175, 0.6688], ["O", 0.1746, 0.7546, 0.7455], ["Ga", 0.643, 0.2854, 0.7674], ["Al", 0.0549, 0.8156, 0.7527], ["O", 0.4182, 0.7758, 0.7942], ["O", 0.5071, 0.3353, 0.8979], ["Al", 0.8444, 0.0269, 0.6839]]}, "definitions": "The barrier for holes is the channel's valence edge less the insulator's, and that for electrons is the insulator's conduction edge less the channel's. By our own rule, the glass's valence edge passes over one filled level for every 20 anions, which in oxides usually puts it 0.2 to 0.7 eV under the highest, and with nitrogen can put it further. Its conduction edge passes over up to as many empty levels that are spread over fewer than ten atoms.", "notes_on_the_results": {"known_limit": "Against 12 measured cases on GaN and SiC, ten of this method's conduction edges were within about 0.8 eV, as often high as low. MgO's was about 3 eV too low, and that of an oxide of Al and Ti 1.5 eV too high. So a change in the barrier for electrons between insulators was no better than predicting none. "}, "run_times": ["r²SCAN and HSE06 on the channel's crystal (4 atoms): 11 s on 16 vCPUs (Intel Xeon).", "melt, quench and vibrations of the glass with PET-MAD, 6 runs (125 atoms): 2,563 to 3,198 s each on 4 vCPUs (AMD EPYC).", "r²SCAN relaxation of the glass in the DFT code, 6 runs (125 atoms): 83 to 258 s each on 16 vCPUs (AMD EPYC).", "levels of the glass in the DFT code, once with HSE06 and twice with dielectric-dependent PBE0, 6 runs (125 atoms): 264 to 330 s each on 16 vCPUs (AMD EPYC).", "melt and quench of the insulator on the channel with PET-MAD, 10 runs (307 atoms): 721 to 1,979 s each on 16 vCPUs (AMD EPYC, Intel Xeon).", "r²SCAN relaxation of the stack in the DFT code, 10 runs (397 atoms): 374 to 680 s each on 16 vCPUs (AMD EPYC, Intel Xeon)."]}